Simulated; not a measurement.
{"formula": "RbTl2InBr4", "space_group": "P2/m", "property": "band gap", "method": {"name": "HSE06, without phonons or spin–orbit coupling, but for the values that name the coupling", "program": "dft", "known_error": "In our tests on ten halides of Tl or Pb, HSE06 without spin–orbit coupling missed the measured gap by 0.3 eV on average, either way."}, "notes": ["The change that spin–orbit coupling makes to the gap is from HSE06 made self-consistent with it.", "In our tests on five halides of Tl or Pb, HSE06's gap with the coupling was 0.4 to 1.0 eV narrower than the measured one.", "Coordinates of k are in the reciprocal axes of the conventional cell."], "structure": {"cell": {"a": 8.142, "b": 4.704, "c": 8.143, "beta": 109.45}, "sites": [["Rb", "1a", 0, 0, 0], ["Tl", "1f", 0, 0.5, 0.5], ["Tl", "1g", 0.5, 0, 0.5], ["In", "1e", 0.5, 0.5, 0], ["Br", "2m", 0.2532, 0, 0.7496], ["Br", "2n", 0.2549, 0.5, 0.2533]], "relaxed_in": "r²SCAN+rVV10", "starting_structure": "a calculated one from the Alexandria database"}, "values": {"band_gap_eV": 2.52, "gap_type": "direct", "valence_top_at": "zone-boundary point k = (0.5, 0.5, −0.5)", "conduction_bottom_at": "zone-boundary point k = (0.5, 0.5, −0.5)", "least_direct_gap_eV": 2.52, "band_gap_with_spin_orbit_eV": 2.35, "least_direct_gap_with_spin_orbit_eV": 2.35}, "ground_state": {"method": "r²SCAN+rVV10", "program": "dft", "energy_above_hull_meV_per_atom": 45, "band_gap_eV": 2.09, "band_gap_with_spin_orbit_eV": 1.93, "magnetic_order": "none"}, "notes_on_the_results": {"notes": ["The conduction bands are as low at Γ, to within 0.01 eV."]}, "run_times": {"this_property": ["HSE06 single point with band energies (8 atoms, 45 k-points, bands at 3 k-points): 15 s on 16 vCPUs (Intel Xeon).", "HSE06 single point (8 atoms, 12 k-points): 7 s on 16 vCPUs (Intel Xeon).", "HSE06+SOC single point (8 atoms, 12 k-points): 25 s on 16 vCPUs (Intel Xeon).", "Together these used 13 vCPU-minutes."]}}